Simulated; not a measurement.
{"step": "the O vacancy + H₂ → 2 H on its cations", "site": "a vacancy of O", "place": "1.8 Å into the orthorhombic HfO₂ from interface 1, orthorhombic HfO₂(100) under amorphous SiO₂", "stack": "orthorhombic HfO₂(100) on amorphous SiO₂", "series": ["the reactions of one O vacancy (at O121, a vacancy of O) in a stack of orthorhombic HfO₂(100) on amorphous SiO₂, by the reagent", "the step the O vacancy + H₂ → 2 H on its cations, at the O vacancy of orthorhombic HfO₂ in a stack of orthorhombic HfO₂(100) on amorphous SiO₂, by its depth at interface 1, orthorhombic HfO₂(100) under amorphous SiO₂", "the O vacancy + H₂ → 2 H on its cations, at the vacancy that O121 leaves in a stack of orthorhombic HfO₂(100) on amorphous SiO₂, and in stacks of the same bonding, by the share of Zr among Hf and Zr"], "model": "The clean cell has 261 atoms and is 11.3 × 11.3 Å in the plane. It repeats 13 Å of orthorhombic HfO₂ and 13 Å of amorphous SiO₂, with no vacuum. The periodic stack has 13 Å of orthorhombic HfO₂(100), at its own lattice, and 13 Å of amorphous SiO₂, with two abrupt interfaces and no hydrogen. The crystal's longest axis is normal to the interfaces, so it is polarised along them, and not across them. The glass was melted and quenched between the crystal's faces, with springs to keep the crystal whole, on the learned potential NEP89, and then annealed on the learned potential PET-MAD, while a restraint kept the layers from polarising along the normal. This one was chosen from 8 that r²SCAN relaxed, by their energies, gaps, built-in fields and odd coordinations. r²SCAN aged it by keeping whichever of 210 local disturbances lowered it, and relaxed its atoms and its period. It is one model of many possible local structures.", "method": "Plane-wave PAW DFT in our DFT code, with waves that fade out about a cutoff of 510 eV and end at 561, the one k-point (¼, ¼, ¼) and 0.01 eV of Gaussian smearing. A model of springs sketched routes for this step, with its possible partners and the sides from which they meet. PET-MAD and another learned potential followed those, and proposed 4 routes. The meta-GGA r²SCAN took a single point at each one's top, and relaxed the ends of each, with all atoms free in a fixed lattice. It ran a climbing-image nudged elastic band of five inner images on 1 of them. The screened hybrid HSE06 then relaxed that route's ends and band again. The values in the double range-separated hybrid HISS are single points on HSE06's structures. The values in r²SCAN+rVV10 and the GGA RPBE are single points on r²SCAN's structures. The periodic images of each stage's fitted dipole are removed by this study's own model of layered dielectrics. Every functional's start, top and end were solved with a search for lower electronic states. This is one step at one site of one model, and another mechanism can be lower. The energies have no vibrations, tunnelling or temperature.", "known_errors": "Against 10 measured activation energies of H₂'s reaction with dangling bonds and of the H's loss, with zero-point terms, HSE06 was 0.35 eV off on average (16% of their size). That missed our marks, but beat predicting no change between like cases. The others' mean misses were: HISS 0.36 eV (17%), r²SCAN 0.39 eV (18%). At the Si and Ge of a channel, its barriers counted from H₂ in the gas were on average 0.33 eV too low (21%), and its energies to free an H atom 0.48 eV too high (18%). Some of the measured barriers count from H₂ dissolved in the oxide, which could move that first error by 0.1 eV (6%) either way. Those are all in Si, SiGe, SiC or SiO₂, and no other material's, passivant's or step's energy was checked. In 162 cases drawn at random, a wider search from another seed found a top over 0.1 eV lower in r²SCAN for 11, by up to 1.05 eV (65% of its barrier). In 124 cases, VASP's r²SCAN barrier on the same structures differed by 0.01 eV on average (0.9%). A site alone was relaxed once from the clean stack's structure, with no search for lower forms. ", "notes": ["In HSE06 and r²SCAN the program warned that an end may lie above its minimum, which would make the barrier from it too low.", "In HSE06 the path passes a well of at least 0.45 eV, so it is more than one step, and only one of its tops was climbed.", "In HSE06 the path dips at least 0.45 eV under its end on that side of the top, so the barrier from that dip is higher.", "In r²SCAN the path passes a well of at least 0.49 eV, so it is more than one step, and only one of its tops was climbed.", "In r²SCAN the path dips at least 0.49 eV under its end on that side of the top, so the barrier from that dip is higher."], "conventions": "The reaction energy is the end's less the start's. Each is this route's own local minimum, with the reactants or the products side by side, and their lowest form can lie well under it. Atoms keep their numbers in the clean stack, but for added ones and the site's own H, which follow those, and z runs across the layers. Each near atom is given in one periodic image, so a bond may cross the cell's edge. An IAO charge is an atom's charge in our DFT code's intrinsic atomic orbitals.", "bonds_in_HSE06": {"broken": ["Hf46–O98", "H262–H263"], "formed": ["Hf37–H263", "Hf41–H262", "Hf46–H262", "Hf46–H263"]}, "barrier_eV": {"HSE06": 0.48, "HISS": 0.55, "r²SCAN": 0.36, "r²SCAN+rVV10": 0.35, "RPBE": 0.54}, "reverse_barrier_eV": {"HSE06": 1.61, "HISS": 1.82, "r²SCAN": 1.56, "r²SCAN+rVV10": 1.55, "RPBE": 1.44}, "reaction_energy_eV": {"HSE06": -1.13, "HISS": -1.27, "r²SCAN": -1.2, "r²SCAN+rVV10": -1.2, "RPBE": -0.9}, "eV over the neutral site alone and H₂ in the gas": {"start": {"HSE06": 0.12, "HISS": 0.09, "r²SCAN": 0.07, "r²SCAN+rVV10": -0.03, "RPBE": 0.32}, "top": {"HSE06": 0.6, "HISS": 0.65, "r²SCAN": 0.43, "r²SCAN+rVV10": 0.32, "RPBE": 0.86}, "end": {"HSE06": -1.01, "HISS": -1.18, "r²SCAN": -1.13, "r²SCAN+rVV10": -1.23, "RPBE": -0.58}}, "agreement_of_the_functionals": {"spread_of_the_barrier": "0.20 eV, or 42% of HSE06's barrier", "all_give_the_reaction_energy_one_sign": true}, "paths": {"HSE06": {"distance_along_it_angstrom": [0.0, 1.06, 3.2, 4.69, 6.72, 8.45, 10.29], "uncorrected_energy_eV": [0.0, 0.02, 0.08, 0.11, 0.48, -1.58, -1.13], "lengths_angstrom": {"Hf37–H263": [6.84, 6.23, 5.11, 4.51, 3.17, 2.28, 1.98], "Hf41–H262": [5.78, 5.56, 4.16, 3.98, 3.05, 3.05, 2.12], "Hf46–O98": [2.36, 2.36, 2.38, 2.42, 2.39, 2.39, 2.97], "Hf46–H262": [4.46, 4.71, 3.85, 3.01, 2.01, 2.68, 2.08], "Hf46–H263": [5.16, 4.35, 3.38, 2.84, 1.98, 2.1, 2.0], "H262–H263": [0.74, 0.74, 0.74, 0.75, 1.02, 2.44, 1.99]}}, "r²SCAN": {"distance_along_it_angstrom": [0.0, 1.27, 3.14, 4.83, 6.61, 8.28, 10.15], "uncorrected_energy_eV": [0.0, 0.03, 0.07, 0.08, 0.36, -1.69, -1.2], "lengths_angstrom": {"Hf37–H263": [6.81, 5.99, 5.15, 4.38, 3.19, 2.27, 1.96], "Hf41–H262": [5.77, 5.37, 4.08, 3.89, 3.07, 3.07, 2.11], "Hf46–O98": [2.38, 2.38, 2.39, 2.45, 2.41, 2.42, 3.04], "Hf46–H262": [4.44, 4.6, 3.84, 2.84, 2.02, 2.6, 2.07], "Hf46–H263": [5.14, 4.16, 3.38, 2.68, 1.99, 2.1, 1.98], "H262–H263": [0.74, 0.74, 0.74, 0.75, 1.01, 2.41, 1.98]}}}, "hydrogen's_vibrations_in_r²SCAN": {"moving_atoms_with_all_others_held": ["H262", "H263"], "harmonic_modes_per_cm": {"start": [161, 216, 233, 302, 442, 4439], "top": ["646i", 714, 891, 1115, 1474, 1696], "end": [680, 768, 955, 1112, 1253, 1762], "H₂ in the gas": [4437]}, "zero_point_energy_to_add_eV": {"barrier": {"H": 0.006, "D": 0.004}, "top_over_H₂_in_the_gas": {"H": 0.09, "D": 0.06}, "reverse_barrier": {"H": -0.04, "D": -0.028}, "reaction_energy": {"H": 0.046, "D": 0.032}}}, "rates": {"about": "Estimates as (kT/h) exp(−barrier/kT), with any zero-point term above, and with no entropy or tunnelling. They are for atoms that already lie as at that end, so the supply of a reactant isn't in them. A barrier under 0.15 eV has none, nor has a path with no top between its ends, or an end that is held or that lies over a dip. The isotope ratio is from the harmonic partition functions of the modes above. An error of 0.1 eV is a factor of 18 at 125 °C, and of 6 at 400 °C.", "forward at 125 °C": {"log10_per_second": {"HSE06": 6.8, "HISS": 5.9, "r²SCAN": 8.3, "r²SCAN+rVV10": 8.4, "RPBE": 6.0}, "spread_in_decades": 2.5, "rate_over_that_with_D_for_every_moving_H": 2.3}, "forward at 400 °C": {"log10_per_second": {"HSE06": 9.5, "HISS": 9.0, "r²SCAN": 10.4, "r²SCAN+rVV10": 10.5, "RPBE": 9.1}, "spread_in_decades": 1.5, "rate_over_that_with_D_for_every_moving_H": 2.2}}, "electrons_in_HSE06": {"gap of orthorhombic HfO₂, eV": 6.03, "start": {"iao_charges": {"H262": 0.01, "H263": -0.02, "Hf46": 1.33, "Hf41": 1.3, "Hf37": 1.33}, "localised orbitals over the valence edge of orthorhombic HfO₂": [{"eV": 3.33, "spin": "both", "filling": 1.0, "largest_shares": {"Hf46": 0.24, "Hf41": 0.21, "Hf37": 0.15, "O107": 0.06}}, {"eV": 6.03, "spin": "both", "filling": 0.0, "largest_shares": {"Hf41": 0.09, "Hf37": 0.09, "Hf48": 0.06, "Hf46": 0.06}}]}, "top": {"iao_charges": {"H262": -0.15, "H263": -0.1, "Hf46": 1.27, "Hf41": 1.4, "Hf37": 1.42}, "localised orbitals over the valence edge of orthorhombic HfO₂": [{"eV": 3.11, "spin": "both", "filling": 1.0, "largest_shares": {"H263": 0.24, "H262": 0.22, "Hf46": 0.11, "Hf37": 0.08}}, {"eV": 5.96, "spin": "both", "filling": 0.0, "largest_shares": {"Hf46": 0.12, "H263": 0.08, "Hf37": 0.07, "Hf41": 0.07}}]}, "end": {"iao_charges": {"H262": -0.34, "H263": -0.32, "Hf46": 1.46, "Hf41": 1.52, "Hf37": 1.48}, "localised orbitals over the valence edge of orthorhombic HfO₂": [{"eV": 1.0, "spin": "both", "filling": 1.0, "largest_shares": {"H262": 0.37, "H263": 0.21}}, {"eV": 6.01, "spin": "both", "filling": 0.0, "largest_shares": {"Hf41": 0.1, "H263": 0.09, "Hf37": 0.09, "Hf46": 0.07}}]}}, "ends_in_HSE06": {"start": [{"atom": "H262", "bonds_angstrom": {"H263": 0.742}}, {"atom": "H263", "bonds_angstrom": {"H262": 0.742}}, {"atom": "Hf46", "bonds_angstrom": {"O243": 1.91, "O117": 2.022, "O233": 2.147, "O225": 2.161, "O98": 2.362, "O103": 2.614}}, {"atom": "Hf41", "bonds_angstrom": {"O92": 2.063, "O214": 2.072, "O107": 2.101, "O120": 2.131, "O190": 2.147, "O241": 2.381}}, {"atom": "Hf37", "bonds_angstrom": {"O83": 2.054, "O98": 2.106, "O80": 2.112, "O107": 2.12, "O118": 2.21, "O66": 2.231}}], "end": [{"atom": "H262", "bonds_angstrom": {"Hf46": 2.084, "Hf41": 2.118}, "bond_angles_degrees": [129.8]}, {"atom": "H263", "bonds_angstrom": {"Hf37": 1.984, "Hf46": 1.998}, "bond_angles_degrees": [130.1]}, {"atom": "Hf46", "bonds_angstrom": {"O243": 1.909, "H263": 1.998, "H262": 2.084, "O117": 2.086, "O225": 2.09, "O233": 2.098, "O103": 2.539}}, {"atom": "Hf41", "bonds_angstrom": {"O214": 2.07, "O107": 2.096, "O190": 2.114, "O92": 2.114, "H262": 2.118, "O120": 2.166, "O241": 2.347}}, {"atom": "Hf37", "bonds_angstrom": {"H263": 1.984, "O83": 2.056, "O98": 2.075, "O80": 2.08, "O107": 2.157, "O66": 2.209, "O118": 2.236}}]}, "near_atoms_in_HSE06_angstrom": {"start": {"H263": [-2.0, -2.01, 3.61], "H262": [-1.43, -1.87, 3.17], "Hf46": [0.88, -1.69, -0.65], "Hf41": [0.0, 2.11, -0.76], "O241": [-1.57, 1.66, 0.96], "O214": [1.79, 1.84, 0.25], "O243": [-0.65, -2.28, 0.34], "O233": [2.5, -0.66, 0.32], "Si169": [2.51, 0.72, 1.14], "O107": [-1.69, 1.53, -1.86], "Hf37": [-1.13, -0.21, -2.93], "O197": [-2.98, -0.88, 0.86], "O98": [-0.77, -2.18, -2.26], "O254": [1.98, 0.53, 2.6], "O118": [-2.87, -0.69, -1.66], "O92": [1.24, 2.18, -2.41], "O225": [1.86, -3.13, 0.64], "O190": [-0.26, 3.65, 0.71], "Si165": [-1.22, 3.01, 1.88], "O103": [2.87, -0.93, -2.17], "O83": [0.71, -0.4, -3.84], "O117": [1.59, -3.1, -1.92], "Hf35": [2.4, 0.72, -3.3], "O120": [-0.65, 3.81, -1.87], "O210": [0.47, -0.57, 4.35], "O232": [0.12, -3.85, 2.86], "O66": [-1.42, 1.29, -4.55], "O127": [2.24, 4.4, -1.25], "O80": [-2.53, -1.0, -4.3], "O193": [-4.33, -1.48, 3.13], "O51": [-0.44, -2.65, -5.07], "O218": [-1.29, -4.31, 5.16]}, "top, those over 0.1 Å from the start": {"H263": [0.0, 0.0, 0.0], "H262": [0.27, -0.4, 0.89], "Hf46": [0.81, -1.74, -0.51], "O243": [-0.7, -2.57, 0.31], "O233": [2.59, -0.69, 0.26]}, "end, those over 0.1 Å from the start": {"H263": [0.27, -0.19, -1.65], "H262": [0.27, 0.19, 0.31], "Hf46": [1.03, -1.6, -0.45], "Hf41": [0.03, 2.07, -0.64], "O214": [1.91, 1.89, 0.23], "O243": [-0.63, -2.29, 0.19], "O233": [2.68, -0.65, 0.44], "O107": [-1.58, 1.4, -1.8], "Hf37": [-1.15, -0.32, -3.03], "O98": [-1.04, -2.31, -2.47], "O254": [2.04, 0.62, 2.64]}}, "other_routes_in_r²SCAN": ["Its start relaxed to quite another structure.", "Its start relaxed to quite another structure.", "Its start relaxed to quite another structure."], "run_times": ["r²SCAN relaxation in our DFT code (261 atoms): 95 s on 16 vCPUs (AMD EPYC).", "r²SCAN single point with a search for lower states in our DFT code (261 atoms): 261 s on 16 vCPUs (AMD EPYC).", "sketches of the reaction's routes from a model of springs: 4 s on 2 vCPUs (AMD EPYC).", "searches for saddles and their ends with a learned potential, and not DFT (262 atoms): 28 s on one shared H100.", "r²SCAN single point in our DFT code, 4 runs (262 atoms): 99 to 210 s each on 16 vCPUs (AMD EPYC, AMD EPYC 9755, Intel Xeon, Intel Xeon 6975P-C).", "r²SCAN relaxation of a reaction's end in our DFT code, 9 runs (262 atoms): 289 to 1,155 s each on 16 vCPUs (AMD EPYC, Intel Xeon, Intel Xeon 6975P-C).", "search of the reaction's routes with the learned potential PET-MAD (262 atoms): 1,195 s on 16 vCPUs (Intel Xeon).", "r²SCAN elastic band in our DFT code (262 atoms): 1,045 s on 32 vCPUs (AMD EPYC).", "r²SCAN relaxation of a reaction's end in our DFT code, 2 runs (260 to 262 atoms): 15 s each on one H100.", "r²SCAN single point with a search for lower states in our DFT code, 4 runs (260 to 262 atoms): 18 to 27 s each on one H100.", "HSE06 relaxation in our DFT code (261 atoms): 481 s on 32 vCPUs (AMD EPYC).", "HSE06 single point with a search for lower states in our DFT code (261 atoms): 63 s on one H200.", "HSE06 relaxation of a reaction's end in our DFT code, 3 runs (260 to 262 atoms): 19 to 26 s each on one H100.", "HSE06 elastic band in our DFT code (262 atoms): 223 s on one H100.", "HSE06 single point with a search for lower states in our DFT code, 4 runs (260 to 262 atoms): 60 to 65 s each on one H100.", "HISS single point with a search for lower states in our DFT code, 4 runs (260 to 262 atoms): 77 to 83 s each on one H100.", "HISS single point with a search for lower states in our DFT code (261 atoms): 75 s on one H200.", "RPBE single point with a search for lower states in our DFT code, 5 runs (260 to 262 atoms): 12 to 18 s each on one H100.", "r²SCAN+rVV10 single point with a search for lower states in our DFT code, 5 runs (260 to 262 atoms): 14 to 24 s each on one H100.", "r²SCAN displacements of hydrogen in our DFT code, 3 runs (262 atoms): 688 to 998 s each on 16 vCPUs (Intel Xeon 6975P-C)."]}